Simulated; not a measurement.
{"material": "amorphous In₅₇Ga₂₄Sn₁₉ oxide", "nominal_atomic_percent": {"Ga": 9.25, "In": 21.97, "O": 61.46, "Sn": 7.32}, "how_its_cells_were_made": "The learned potential PET-MAD-S 1.6 cooled 6 melts of about 98 atoms (starting temperature 3400 to 4400 K) at 75 to 240 K/ps, with its pressure corrected to DFT's, to 45% of their starting temperature, and then to 300 K in a few ps. VASP, in r²SCAN+rVV10 without spin, then relaxed each glass's atoms and volume at 0 K. Springs kept the hot anions from pairing. So fast a quench leaves more disorder than a real glass has, and the composition may really crystallise or unmix.", "cell": "Number 6 of 6. One cell's values scatter about the glass's.", "atoms_in_the_cell": {"Ga": 10, "In": 22, "O": 62, "Sn": 7}, "structure": {"method": "A learned potential's quench, last relaxed in r²SCAN+rVV10 by our DFT code.", "cubic_cell_side_angstrom": 10.933, "positions_angstrom": {"Ga": [[10.72, 7.59, 8.1], [3.46, 0.3, 1.52], [9.62, 4.89, 1.15], [5.37, 6.6, 4.39], [0.23, 4.3, 3.7], [8.07, 8.74, 4.82], [5.75, 9.41, 2.45], [2.55, 6.36, 2.4], [10.45, 1.65, 1.16], [6.77, 9.61, 10.37]], "In": [[5.34, 3.97, 6.82], [1.37, 9.04, 1.46], [7.87, 1.83, 10.85], [6.28, 4.83, 1.62], [7.98, 5.17, 4.32], [3.32, 4.0, 4.3], [5.56, 2.02, 3.42], [3.22, 6.86, 7.15], [1.18, 4.43, 6.67], [4.42, 7.74, 10.36], [3.41, 0.91, 6.39], [7.39, 6.86, 7.46], [4.69, 1.31, 9.39], [5.27, 9.24, 7.23], [4.68, 4.63, 9.84], [10.85, 1.76, 9.27], [1.62, 6.14, 10.08], [7.9, 4.7, 9.54], [1.97, 9.94, 9.13], [10.6, 10.69, 6.41], [9.42, 7.55, 10.79], [0.21, 7.59, 4.84]], "O": [[1.02, 6.16, 7.91], [5.2, 7.32, 6.27], [5.47, 0.42, 7.52], [8.48, 0.83, 2.07], [2.73, 4.43, 10.67], [7.44, 9.27, 3.13], [10.65, 2.59, 2.9], [5.11, 0.23, 2.44], [6.47, 3.53, 10.79], [9.69, 0.72, 10.66], [4.79, 8.29, 3.56], [0.34, 10.88, 8.34], [4.45, 3.12, 8.46], [9.0, 1.0, 7.11], [10.38, 8.34, 1.52], [3.71, 5.97, 3.77], [0.97, 2.29, 0.17], [5.41, 9.12, 0.65], [0.7, 8.2, 9.63], [0.08, 2.94, 7.51], [9.0, 7.44, 8.76], [8.84, 2.86, 9.15], [3.59, 8.78, 8.49], [8.09, 7.02, 5.47], [0.39, 5.56, 5.08], [1.63, 7.77, 3.26], [7.12, 1.07, 4.54], [2.93, 0.76, 8.38], [5.14, 6.02, 0.38], [4.27, 10.14, 5.56], [3.23, 4.83, 6.38], [10.08, 0.8, 4.66], [6.2, 5.37, 8.39], [1.73, 4.64, 2.45], [10.72, 5.79, 10.93], [3.88, 1.72, 0.34], [2.59, 10.14, 2.85], [9.77, 9.05, 4.1], [6.49, 0.47, 10.12], [1.65, 0.11, 5.38], [7.02, 2.7, 6.88], [2.58, 10.17, 0.2], [7.26, 3.33, 3.0], [9.72, 5.26, 2.95], [6.29, 8.44, 8.98], [4.39, 2.39, 5.24], [5.98, 4.94, 5.16], [6.7, 6.29, 3.07], [8.25, 9.23, 0.4], [9.16, 3.52, 5.08], [1.43, 3.11, 4.79], [2.16, 8.05, 5.82], [7.3, 9.62, 6.25], [8.75, 5.08, 7.56], [8.13, 5.8, 0.4], [0.13, 0.03, 2.15], [3.52, 6.28, 9.09], [10.5, 8.59, 6.59], [9.24, 3.15, 0.86], [4.43, 3.57, 2.43], [2.49, 1.71, 2.59], [2.58, 7.28, 0.79]], "Sn": [[0.97, 1.14, 3.79], [7.14, 0.72, 6.49], [9.0, 3.14, 7.11], [3.1, 9.04, 4.39], [9.21, 9.85, 2.19], [2.6, 3.11, 1.13], [8.73, 2.04, 3.7]]}}, "density": {"method": "The volume that VASP's r²SCAN+rVV10 gave after the learned potential's quench.", "known_error": "It was 4% from the measured density (root mean square) in 45 oxide glasses and dense films.", "g_per_cm3": 6.41}, "thermal_conductivity": {"method": "Calculated by the harmonic theory of Allen and Feldman, in r²SCAN+rVV10 without spin, by our plane-wave PAW DFT code. That relaxed the cell's atoms again at its volume, to 0.003 eV/Å, and found its force constants by perturbation theory, at 500 eV and Γ. They were interpolated to 4×4×4 wavevectors, with the long-ranged forces of the Born charges. A mode's diffusivity sums its couplings to the others by the heat flux, and we gave that sum's delta function a Gaussian's standard deviation of 1 meV, which is four spacings of the lower half of the modes. The modes have Bose–Einstein statistics, and the structure is frozen at every temperature. Anharmonicity, the long free paths of sound waves, any electrons' heat and a film's interfaces are left out.", "known_error": "It usually reads low, and it failed its check on films. For about 55 bulk oxide glasses at room temperature, it gave a median 0.8 of the measured value, and 0.65 to 1.1 for eight in ten. About a quarter of those were measured as diffusivities, which we multiplied by our own heat capacities. For 19 oxide and nitride films the median was 0.8 too, but that range was 0.5 to 1.6, and it predicted the changes between one laboratory's films no better than assuming none. In–Zn and In–Ga–Zn oxides read 0.45 to 0.75, and no oxide of Hf or Zr could be checked. Other temperatures are nearly unchecked, and the cold values can be much lower still, as Si₃N₄'s was at 100 K.", "at_300_k_w_per_m_k": 0.777, "along_x_y_and_z_at_300_k_w_per_m_k": [0.748, 0.765, 0.819], "by_temperature_w_per_m_k": {"100 K": 0.44, "150 K": 0.576, "200 K": 0.669, "250 K": 0.733, "300 K": 0.777, "400 K": 0.832, "500 K": 0.861, "600 K": 0.878}}, "dielectric_response": {"method": "Perturbation theory in r²SCAN+rVV10 by our DFT code, on a shifted 2×2×2 mesh, with the ions' part from the harmonic modes at Γ. One soft mode can dominate that part in a cell.", "known_error": "These weren't themselves checked against measurements. In 356 oxide cells both constants were a median 2% above those of a method in VASP, whose static constant erred by about 25% against measured oxides. That one was 1.6 to 1.8 times too high for five of nine films with much La or Zr, and only 0.4 to 0.6 of the four highest measured constants, those of Nb₂O₅, SrTa₂O₆, LaLuO₃ and a bismuth borate.", "electronic_dielectric_constant": 4.19, "static_dielectric_constant": 14.6, "mean_born_charges_e": {"Ga": 2.96, "In": 3.27, "O": -2.09, "Sn": 4.02}}, "notes_on_the_results": {"remarks": ["1 of the 6 melts showed Bragg peaks at first, and ended amorphous only when cooled again, faster."]}, "run_times": ["r²SCAN+rVV10 relaxation, perturbation theory with a field and Allen–Feldman sums in our DFT code (101 atoms): 671 s on 16 vCPUs (AMD EPYC)."]}